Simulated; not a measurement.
{"formula": "Ba2LuRuO6", "space_group": "Fm-3m", "property": "phonon spectrum", "method": {"name": "harmonic phonons by finite displacements in r²SCAN", "program": "The DFT code for the forces and phonopy 4.13 for the interpolation, with our own scripts for the force constants and sums", "known_error": "In our tests of r²SCAN on magnetic insulators, mostly with a U, the highest optical frequency at Γ, without any longitudinal shift, was typically 1% from the measured one and at worst 35% (17 crystals), and the entropy, which lacks the spins' part, up to 22% too low (4)."}, "notes": ["The force constants are from frozen waves at 4 distinct wavevectors, on a superlattice that is at least 11 Å across.", "Its magnetic state has less symmetry than its space group, as has any distortion that comes with it, which can split modes, and where it makes two kinds of one named point, the softer is listed.", "The LO–TO splitting is from Born charges and ε∞ found by perturbation theory with PBEsol+U, on the crystal as relaxed in PBEsol+U, with a U of 3.5 eV on Ru, so the longitudinal modes and the highest frequency are less sure than the rest.", "The sums over the modes are given whether or not the crystal survives to each temperature, and leave out anharmonicity, thermal expansion and the spins' part.", "An instability between the calculated wavevectors could be missed, as could a weak one to a uniform strain.", "The Debye temperature is that of a Debye spectrum with the same mean frequency, and can lie far from the usual one, which rests on the sound waves.", "The dispersion's lines are in the reciprocal axes of the conventional cell, and run from Γ up to the wave that doubles the primitive cell. A point with * is interpolated, which is least sure for the lowest branches, and can make a real mode imaginary. At ζ = 0 the longitudinal modes have their shift for that direction. The moments make some equivalent directions unlike. Each line is only one of those, and its indices don't say which.", "The remaining notes are on the crystal's structure and ground state.", "r²SCAN can choose the wrong magnetic order, or give one to a crystal that really has none."], "caution": "The crystal's structure or ground state is in some doubt; see the notes after the results.", "values": {"has_imaginary_modes": false, "highest_frequency_cm-1": 763, "optical_frequencies_at_gamma_cm-1": [95, 97, 97, 109, 110, 110, 116, 117, 117, 186, 186, 188, 262, 262, 270, 348, 348, 352, 371, 372, 372, 533, 533, 535, 555, 563, 763], "frequencies_at_zone_boundary_cm-1": {"L": [83, 83, 92, 93, 93, 96, 145, 145, 160, 162, 163, 168, 186, 188, 210, 241, 303, 303, 345, 348, 360, 361, 401, 423, 550, 553, 555, 560, 724, 741], "X": [85, 86, 86, 87, 87, 114, 114, 122, 123, 137, 194, 194, 202, 233, 233, 273, 273, 297, 326, 326, 369, 369, 412, 419, 525, 525, 540, 563, 690, 734]}, "dispersion_cm-1": {"(ζ, 0, 0)": {"ζ = 0": [0, 0, 0, 95, 97, 97, 109, 110, 110, 117, 117, 125, 186, 188, 244, 262, 262, 270, 348, 352, 371, 372, 372, 397, 533, 535, 555, 563, 673, 763], "ζ = 1/2*": [60, 61, 98, 102, 102, 105, 112, 117, 117, 143, 158, 160, 200, 201, 204, 273, 277, 278, 337, 339, 374, 376, 394, 412, 534, 536, 547, 571, 691, 756], "ζ = 1": [85, 86, 86, 87, 87, 115, 116, 122, 125, 137, 195, 195, 203, 232, 233, 277, 281, 291, 323, 327, 370, 372, 414, 417, 526, 527, 539, 571, 693, 739]}, "(ζ, ζ, 0)": {"ζ = 0": [0, 0, 0, 95, 97, 97, 109, 110, 110, 117, 117, 125, 186, 188, 244, 262, 262, 270, 348, 352, 371, 372, 372, 397, 533, 535, 555, 563, 673, 763], "ζ = 1/2*": [72, 76, 91, 98, 99, 108, 120, 146, 155, 161, 163, 168, 177, 204, 211, 260, 285, 305, 342, 353, 356, 357, 411, 417, 541, 544, 550, 564, 710, 744], "ζ = 1": [85, 86, 86, 87, 87, 114, 114, 122, 123, 137, 194, 194, 202, 233, 233, 273, 273, 297, 326, 326, 369, 369, 412, 419, 525, 525, 540, 563, 690, 734]}, "(ζ, ζ, ζ)": {"ζ = 0": [0, 0, 0, 95, 97, 97, 109, 110, 110, 117, 117, 125, 186, 187, 244, 262, 262, 270, 348, 350, 371, 372, 372, 398, 533, 534, 555, 563, 673, 763], "ζ = 1/4*": [57, 57, 90, 102, 104, 104, 125, 128, 128, 128, 136, 137, 187, 189, 233, 255, 281, 285, 345, 347, 369, 369, 387, 411, 538, 540, 558, 565, 691, 760], "ζ = 1/2": [83, 83, 92, 93, 93, 96, 145, 145, 160, 162, 163, 168, 186, 188, 210, 241, 303, 303, 345, 348, 360, 361, 401, 423, 550, 553, 555, 560, 724, 741]}}, "density_of_states": {"bin_width_cm-1": 40, "percent_of_modes": [0, 5, 17, 12, 11, 5, 4, 6, 8, 6, 6, 0, 0, 11, 3, 0, 0, 3, 4, 0]}, "mean_frequency_cm-1": 292, "mean_frequency_by_element_cm-1": {"Ba": 101, "Lu": 144, "Ru": 271, "O": 383}, "debye_temperature_of_the_mean_frequency_K": 560, "widest_gap_cm-1": 102, "branch_groups": [{"branches": 18, "range_cm-1": [0, 308], "kinetic_energy_percent": {"O": 41, "Ba": 33, "Lu": 16}}, {"branches": 6, "range_cm-1": [323, 423], "kinetic_energy_percent": {"O": 82, "Ru": 17}}, {"branches": 4, "range_cm-1": [525, 572], "kinetic_energy_percent": {"O": 95}}, {"branches": 2, "range_cm-1": [673, 763], "kinetic_energy_percent": {"O": 97}}], "zero_point_energy_meV_per_atom": 54.3, "vibrational_free_energy_meV_per_atom": {"50 K": 54, "100 K": 52, "200 K": 39, "298 K": 18, "600 K": -86, "1000 K": -280}, "vibrational_entropy_J_per_K_mol_atoms": {"50 K": 2.0, "100 K": 7.2, "200 K": 16.9, "298 K": 24.5, "600 K": 40.1, "1000 K": 52.5}, "isochoric_heat_capacity_J_per_K_mol_atoms": {"50 K": 4.6, "100 K": 10.6, "200 K": 17.4, "298 K": 20.5, "600 K": 23.6, "1000 K": 24.4}, "isochoric_specific_heat_at_298_K_J_per_g_K": 0.318, "mean_on_site_force_constant_N_per_m": {"Ba": 94, "Lu": 251, "Ru": 549, "O": 168}, "rms_displacement_along_one_axis_at_298_K_Å": {"Ba": 0.079, "Lu": 0.057, "Ru": 0.05, "O": 0.087}, "rms_displacement_along_one_axis_at_0_K_Å": {"Ba": 0.036, "Lu": 0.028, "Ru": 0.028, "O": 0.06}}, "structure": {"cell": {"a": 8.281}, "sites": [["Ba", "8c", 0.25, 0.25, 0.25], ["Lu", "4a", 0, 0, 0], ["Ru", "4b", 0.5, 0.5, 0.5], ["O", "24e", 0.2633, 0, 0]], "relaxed_in": "r²SCAN", "starting_structure": "a measured one from the Crystallography Open Database"}, "ground_state": {"method": "r²SCAN", "program": "dft", "energy_above_hull_meV_per_atom": 0, "magnetic_order": "antiferromagnetic"}, "notes_on_the_results": {"notes": ["The optical frequencies at Γ are without the shift of the longitudinal modes, which takes none above the highest.", "The zone's boundary is listed only where a wave doubles the cell. The softest mode there has 77% of its kinetic energy on Ba and 21% on Lu, and moves the atoms mostly across the wavevector. Ba moves furthest.", "The forces are those of its calculated antiferromagnetic order at 0 K.", "The remaining notes are on the crystal's structure and ground state.", "Without a U, the gap in r²SCAN of a compound with moments on an open d shell can be several times too narrow.", "The ground state leaves out spin–orbit coupling, which is strong on Ru, and can change or remove the moments, and with them the order and any gap."]}, "run_times": {"this_property": ["r²SCAN single point, 30 runs (spin-polarised): from 18 s (20 atoms, 256 k-points) to 94 s (40 atoms, 128 k-points) on 16 vCPUs (AMD EPYC), summing to 34 min.", "PBEsol+U single point, 2 runs (20 atoms, spin-polarised): 13 s (36 k-points) and 32 s (150 k-points) on 4 vCPUs (AMD EPYC).", "PBEsol+U single point (20 atoms, 256 k-points, spin-polarised): 14 s on 16 vCPUs (AMD EPYC).", "PBEsol+U relaxation (20 atoms, 64 k-points, spin-polarised, 5 steps): 11 s on 16 vCPUs (AMD EPYC).", "PBEsol+U single point with band energies (20 atoms, 150 k-points, bands at 68 k-points, spin-polarised): 20 s on 16 vCPUs (AMD EPYC).", "PBEsol+U single point with band energies (20 atoms, 150 k-points, bands at 12 k-points, spin-polarised): 33 s on 4 vCPUs (AMD EPYC).", "PBEsol+U DFPT permittivity and Born charges with their ground state (20 atoms, 96 k-points, further k-points of its own for the field's response, spin-polarised): 64 s on 16 vCPUs (AMD EPYC).", "phonopy, phonon spectrum and thermal properties from given force constants (10 atoms): 3 s on 4 vCPUs (AMD EPYC).", "phonopy, phonon density of states from given force constants (10 atoms): 2 s on 4 vCPUs (AMD EPYC).", "phonopy, phonon dispersion from given force constants (10 atoms): 1 s on 4 vCPUs (AMD EPYC).", "Together these used 9.7 vCPU-hours."]}}